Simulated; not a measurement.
{"material": "AlN with Zn on 16.7% of the cation sites and Zr on 16.7% of the cation sites, as a (0001) film at +2% biaxial strain", "series": ["AlN with 8 X on cation sites and 8 Zr on cation sites, in a cell of 48 formula units, as a film at +2% strain: the element X changes", "AlN with 8 Zn on cation sites and 8 X on cation sites, in a cell of 48 formula units, as a film at +2% strain: the element X changes", "AlN with n Zn on cation sites and n Zr on cation sites, in a cell of 48 formula units, as a film at +2% strain: the number n changes", "AlN with 8 Zn on cation sites and 8 Zr on cation sites, in a cell of 48 formula units, as a film: the strain changes"], "method": "Plane-wave PAW DFT in our DFT code, with static nuclei, in a neutral periodic cell of 48 formula units, Al32Zn8Zr8N48. Structures were searched with the learned potential PET-MAD, which also proposed the steps, and relaxed on r²SCAN+rVV10's forces at the k-point (¼, ¼, ¼). Values in r²SCAN, PBEsol and LDA are each relaxed again in that functional, on its own lattice, and HSE06's are single points on the r²SCAN+rVV10 structures. Energies, gaps and charges are taken on four k-points that include Γ, after a search for lower electronic states, which also tries spin in the main method, and in the others if the gap is narrow. A gap is between the last filled and the first empty level there, a defect's included. The smooth cutoff is centred at 570 eV, or 510 eV in HSE06. The film is a bulk cell with no surfaces, whose plane is held at this strain from the same composition's stress-free wurtzite phase (positive is tensile). Its height is free. The cations are in one fixed quasi-random arrangement. Coordinations are Hoppe's effective ones, with their weighted bond lengths. The layered structure is the wurtzite's own cell, relaxed with each column's mean buckling held at zero, so it needn't be a minimum. Two cells' levels are lined up by the mean electrostatic potential at their N atoms. There is no vibrational, surface or interface energy.", "known_errors": ["The checks against measurements give mean differences, for r²SCAN+rVV10 unless another method is named. Our marks were set beforehand. A value's is in brackets, and changes between compositions or stresses have to be within 50% of their size, with 80% going the right way.", "The lattice constant a, against AlScN and GaScN films: 0.8% off on 13 values (mark 1%); the changes are 31% off; 9 of 9 go the right way. This met our marks.", "The ratio c/a, against AlScN, AlBN, GaScN and ZnMgO films: 0.9% off on 20 values (mark 1.5%); the changes are 33% off; 12 of 12 go the right way. This met our marks.", "The HSE06 gap, against AlScN, AlBN, AlYN and ZnMgO films: 12% off on 13 values (mark 10%); the changes are 39% off; 7 of 8 go the right way. This missed our marks.", "The dopant's share past which rock salt is lower than wurtzite, against where it first appears in films: 33% off on 4 values (mark 25%). This missed our marks. It's 49% against 35 to 40% in AlScN, 37% against 58% in ZnMgO, and 19% against 30% in AlCrN.", "Other dopants weren't checked, nor the effects of vacancies or strain.", "VASP's r²SCAN+rVV10 differs by 1% on 7 energies (of 339 meV per formula unit on average).", "In undoped crystals, on 33 energies (of 350 meV per formula unit on average), the differences from the RPA are 3% for r²SCAN+rVV10, 5% for r²SCAN, 9% for PBEsol, 6% for LDA and 4% for HSE06.", "A doped cell's stress-free phases are searched twice, the second time harder. So a lower form may remain.", "Another quasi-random arrangement of the dopants changed 36 energies between phases by 5% on average, and 27 meV per formula unit at most."], "energy_over_the_wurtzite_phase_meV_per_formula_unit": {"layered hexagonal (held flat)": {"r²SCAN+rVV10": 199.6, "r²SCAN": 206.8, "PBEsol": 167.2, "LDA": 169.1, "HSE06": 199.2, "methods_agree_on_the_sign": "yes"}}, "lowest_of_these": {"r²SCAN+rVV10": "wurtzite", "r²SCAN": "wurtzite", "PBEsol": "wurtzite", "LDA": "wurtzite", "HSE06": "wurtzite"}, "changes": {"from": "AlN with Zn on 16.7% of the cation sites and Zr on 16.7% of the cation sites, as a (0001) film at 0% biaxial strain", "the layered hexagonal (held flat) phase's energy over the wurtzite phase's, in meV per formula unit": {"r²SCAN+rVV10": -112.7, "r²SCAN": -110.1, "PBEsol": -109.3, "LDA": -113.7, "HSE06": -111.0, "methods_agree_on_the_sign": "yes"}, "the wurtzite phase's gap, in eV": {"r²SCAN+rVV10": -0.05, "r²SCAN": -0.04, "PBEsol": -0.06, "LDA": -0.08, "HSE06": -0.05, "methods_agree_on_the_sign": "yes"}, "the wurtzite phase's last filled and first empty levels, in eV": {"HSE06": [-0.01, -0.05]}}, "phases": {"wurtzite": {"search": "PET-MAD relaxed 17 starts, of which 17 kept this phase, and r²SCAN+rVV10 refined 1.", "r²SCAN+rVV10": {"a_A": 3.285, "c_A": 4.962, "c_over_a": 1.511, "mean_u": 0.3965, "least_and_most_buckling_of_a_column_A": [0.29, 0.62], "volume_per_cation_site_A3": 23.18, "by_element": {"Al": {"coordination": 3.9, "bond_A": 1.915, "bader_charge_e": 2.49}, "Zn": {"coordination": 3.9, "bond_A": 2.056, "bader_charge_e": 1.09}, "Zr": {"coordination": 4.0, "bond_A": 2.081, "bader_charge_e": 2.31}, "N": {"coordination": 3.8, "bond_A": 1.954, "bader_charge_e": -2.23}}, "mean_stress_in_the_plane_GPa": 6.4}, "r²SCAN": {"a_A": 3.29, "c_A": 4.976}, "PBEsol": {"a_A": 3.29, "c_A": 4.948}, "LDA": {"a_A": 3.264, "c_A": 4.902}, "gap_eV": {"r²SCAN+rVV10": 2.11, "r²SCAN": 2.14, "PBEsol": 1.77, "LDA": 1.7, "HSE06": 2.93}}, "layered hexagonal (held flat)": {"r²SCAN+rVV10": {"a_A": 3.285, "c_A": 4.524, "c_over_a": 1.377, "mean_u": 0.5, "least_and_most_buckling_of_a_column_A": [0.0, 0.0], "volume_per_cation_site_A3": 21.14, "by_element": {"Al": {"coordination": 3.7, "bond_A": 1.887, "bader_charge_e": 2.52}, "Zn": {"coordination": 3.7, "bond_A": 1.998, "bader_charge_e": 1.12}, "Zr": {"coordination": 4.4, "bond_A": 2.068, "bader_charge_e": 2.29}, "N": {"coordination": 3.7, "bond_A": 1.926, "bader_charge_e": -2.25}}, "mean_stress_in_the_plane_GPa": -13.0}, "r²SCAN": {"a_A": 3.29, "c_A": 4.54}, "PBEsol": {"a_A": 3.29, "c_A": 4.511}, "LDA": {"a_A": 3.264, "c_A": 4.468}, "gap_eV": {"r²SCAN+rVV10": 0.89, "r²SCAN": 0.94, "PBEsol": 0.56, "LDA": 0.47, "HSE06": 1.71}, "last_filled_and_first_empty_levels'_shifts_from_the_wurtzite_phase_eV": {"HSE06": [0.71, -0.52]}}}, "r²SCAN+rVV10_structure_of_the_wurtzite_phase": {"cell_A": [[9.855, 0.0, 0.0], [0.0, 11.379, 0.0], [0.0, 0.0, 9.924]], "fractional_positions": {"Al": "0.9926 0.0095 0.0010; 0.1642 0.2416 0.0034; 0.0016 0.1613 0.2525; 0.9925 0.0065 0.5037; 0.1609 0.2469 0.5045; 0.9981 0.1696 0.7514; 0.1691 0.4079 0.7489; 0.9990 0.6750 0.2587; 0.1630 0.9308 0.2518; 0.9950 0.4968 0.5161; 0.9860 0.6691 0.7472; 0.1635 0.9368 0.7526; 0.3311 0.1660 0.2551; 0.5045 0.4010 0.2508; 0.5053 0.2440 0.5105; 0.3371 0.4917 0.0054; 0.5054 0.7551 0.9914; 0.5019 0.9283 0.2579; 0.5118 0.7564 0.5081; 0.4994 0.9170 0.7500; 0.8314 0.2384 0.9968; 0.6654 0.1577 0.2552; 0.6689 0.9976 0.5011; 0.8321 0.2438 0.5065; 0.6720 0.1587 0.7463; 0.8251 0.4102 0.7495; 0.6588 0.4991 0.9922; 0.8355 0.9258 0.2559; 0.6712 0.4999 0.5110; 0.8301 0.7553 0.5041; 0.6700 0.6688 0.7563; 0.8330 0.9215 0.7524", "Zn": "0.1642 0.4045 0.2533; 0.3397 0.9990 0.0047; 0.3412 0.0089 0.4998; 0.3289 0.1589 0.7443; 0.5036 0.4148 0.7462; 0.3459 0.6636 0.7554; 0.6675 0.9918 0.0017; 0.8269 0.7644 0.9993", "Zr": "0.9999 0.4958 0.9827; 0.1599 0.7635 0.9733; 0.1695 0.7612 0.5112; 0.4990 0.2441 0.9777; 0.3342 0.6698 0.2247; 0.3353 0.4911 0.4924; 0.8363 0.4089 0.2486; 0.6729 0.6716 0.2365", "N": "0.9976 0.0037 0.1947; 0.1617 0.2370 0.1939; 0.9949 0.1678 0.4441; 0.1478 0.4132 0.4574; 0.9966 0.0075 0.6932; 0.1520 0.2525 0.6925; 0.9976 0.1725 0.9440; 0.1809 0.4077 0.9441; 0.9976 0.5168 0.1929; 0.1531 0.7621 0.1998; 0.9933 0.6615 0.4547; 0.1477 0.9251 0.4417; 0.9958 0.4983 0.7126; 0.1526 0.7596 0.7219; 0.9890 0.6668 0.9359; 0.1533 0.9365 0.9425; 0.3332 0.0012 0.2152; 0.5041 0.2418 0.1978; 0.3332 0.1883 0.4449; 0.5219 0.4080 0.4437; 0.3324 0.9848 0.6968; 0.5128 0.2417 0.7005; 0.3196 0.1670 0.9507; 0.4978 0.4257 0.9528; 0.3449 0.4874 0.2046; 0.5050 0.7687 0.1875; 0.3482 0.6745 0.4414; 0.5153 0.9105 0.4451; 0.3215 0.4963 0.6945; 0.5132 0.7508 0.6965; 0.3400 0.6602 0.9805; 0.4989 0.9071 0.9370; 0.6690 0.9992 0.2099; 0.8329 0.2347 0.1918; 0.6698 0.1646 0.4479; 0.8340 0.4149 0.4578; 0.6688 0.9976 0.6917; 0.8331 0.2492 0.6957; 0.6800 0.1622 0.9355; 0.8173 0.4059 0.9491; 0.6591 0.4899 0.1888; 0.8467 0.7622 0.2102; 0.6703 0.6640 0.4483; 0.8356 0.9178 0.4492; 0.6796 0.5080 0.6986; 0.8303 0.7536 0.6948; 0.6604 0.6614 0.9534; 0.8457 0.9252 0.9382"}}, "run_times": ["one phase's search with PET-MAD, and its r²SCAN+rVV10 relaxations in our DFT code, 2 runs (96 atoms): 192 to 258 s each on 8 vCPUs (AMD EPYC).", "one phase's r²SCAN+rVV10 relaxations in our DFT code as a clamped film, with starts and steps from PET-MAD (96 atoms): 263 s on 8 vCPUs (Intel Xeon).", "one route's r²SCAN+rVV10 relaxations and elastic bands in our DFT code, with starts and steps from PET-MAD (96 atoms): 613 s on 8 vCPUs (AMD EPYC 9755).", "r²SCAN+rVV10 single points in our DFT code, with a search for lower electronic states and Bader charges (96 atoms): 579 s on 8 vCPUs (AMD EPYC 9755).", "the phases, bands and saddle relaxed again in r²SCAN, in our DFT code, with steps from PET-MAD (96 atoms): 610 s on 8 vCPUs (AMD EPYC 9755).", "r²SCAN single points in our DFT code, with a search for lower electronic states (96 atoms): 251 s on 8 vCPUs (AMD EPYC 9755).", "the phases, bands and saddle relaxed again in PBEsol, in our DFT code, with steps from PET-MAD (96 atoms): 359 s on 8 vCPUs (AMD EPYC 9755).", "PBEsol single points in our DFT code, with a search for lower electronic states (96 atoms): 290 s on 8 vCPUs (AMD EPYC 9755).", "the phases, bands and saddle relaxed again in LDA, in our DFT code, with steps from PET-MAD (96 atoms): 375 s on 8 vCPUs (AMD EPYC 9755).", "LDA single points in our DFT code, with a search for lower electronic states (96 atoms): 184 s on 8 vCPUs (AMD EPYC 9755).", "HSE06 single points in our DFT code, with a search for lower electronic states (96 atoms): 54 s on one H100."]}